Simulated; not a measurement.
{"formula": "HfNiSn", "space_group": "F-43m", "property": "relaxed structure and ground state", "method": {"name": "BEEF-vdW", "program": "VASP 6.6.1", "in_general": "The crystal is relaxed with density functional theory in VASP, a plane-wave PAW code, using BEEF-vdW, a nonlocal van der Waals functional that was trained on molecules, solids and surfaces, with spin. DFT starts from a learned potential's guess (PET-MAD or PET-OMat) where that lies near the starting structure, and from the starting structure too where the guess goes far. A few collinear magnetic orders are tried wherever a moment survives, and the relaxation keeps the starting symmetry unless such an order lowers it. All this is at 0 K, for perfectly ordered crystals, without zero-point energy, spin–orbit coupling or a Hubbard U. VASP gives the energies, forces and stresses, and our own optimiser moves the atoms and the cell, with the stress corrected for the finite cutoff."}, "values": {"volume_Å3_per_atom": 19.29, "density_g_per_cm3": 10.21, "formation_energy_eV_per_atom": -0.562, "band_gap_eV": 0.38, "least_direct_gap_eV": 1.11, "magnetic_order": "none"}, "structure": {"cell": {"a": 6.14}, "sites": [["Hf", "4a", 0, 0, 0], ["Ni", "4c", 0.25, 0.25, 0.25], ["Sn", "4b", 0.5, 0.5, 0.5]], "relaxed_in": "BEEF-vdW", "starting_structure": "a calculated one from the Materials Project", "before_relaxation": {"space_group": "F-43m", "cell": {"a": 6.069}, "sites": [["Hf", "4a", 0, 0, 0], ["Ni", "4c", 0.25, 0.25, 0.25], ["Sn", "4b", 0.5, 0.5, 0.5]]}}, "notes_on_the_results": {"notes": ["Relaxed HfNiSn: space group F-43m, 3 atoms in the primitive cell, 19.29 Å³ per atom, 10.21 g/cm³", "Neighbours: Hf has 4 Ni at 2.66 Å and 6 Sn at 3.07 Å. Ni has 4 Sn at 2.66 Å and 4 Hf at 2.66 Å. Sn has 4 Ni at 2.66 Å and 6 Hf at 3.07 Å.", "Formation energy: −0.562 eV per atom, from hcp Hf (space group P6_3/mmc), ferromagnetic fcc Ni (space group Fm-3m) and grey Sn (space group Fd-3m).", "Magnetism: no moments survive from a start with parallel spins.", "Band gap (BEEF-vdW): 0.38 eV, indirect, from Γ to X. The least direct gap is 1.11 eV, at X."]}, "run_times": {"this_calculation": ["VASP, BEEF-vdW single point, 3 runs (3 atoms): from 23 s (7×7×7 k-mesh) to 33 s (5×5×5 k-mesh, spin-polarised, light settings) on 16 vCPUs, summing to 82 s.", "The learned potential PET-OMat, finite-difference Hessian to precondition DFT's relaxation (3 atoms): 10 s on 4 vCPUs (AMD EPYC).", "VASP, BEEF-vdW relaxation (3 atoms, 6×6×6 k-mesh, 3 steps): 73 s on 16 vCPUs (AMD EPYC).", "VASP, BEEF-vdW single point with band energies (3 atoms, 7×7×7 k-mesh, bands at 96 k-points): 48 s on 16 vCPUs (AMD EPYC).", "Together these used 55 vCPU-minutes."]}}